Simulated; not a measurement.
{"formula": "HfTiO4", "space_group": "P2/c", "property": "point defect", "of": {"defect": "Nb on Hf's site"}, "method": {"name": "HSE06 supercell at one k-point, with the atoms held where r²SCAN left them after a search in PBEsol, and corrected for its size", "program": "VASP 6.6.1, with our DFT code for the band gap and the permittivities, and pydefect 0.10.1 for the correction", "known_error": "Twenty donors' levels were 0.13 eV from measured ones on average, but the eight deeper than 0.1 eV were 0.3 off and the worst 1.2."}, "notes": ["Charges from +1 to −1 were calculated, in a supercell of 96 atoms whose images lie 10.3 Å apart. There, at one mean-value k-point, away from Γ, VASP relaxed ten defect structures with PBEsol, and then, with r²SCAN, the best at each charge that the defect held. A relaxation stops, often at its first step in the second functional, once it is predicted to gain under 4 meV more in the first or 8 meV in the second, and that gain is counted. One that runs out of steps may have up to 50 meV left. The size correction (after Kumagai and Oba) uses a static permittivity of 19 to 44 by axis.", "Where Nb has a partly filled d or f shell, its levels are less sure, since its structures and spins come from semilocal functionals, and a hybrid too can misplace such a shell.", "Only the nearest neighbours are listed, so longer bonds may be left out.", "In such a compound of Ti, HSE06's gap may be too wide as well as too narrow, and the levels' depths err with it.", "The remaining notes are on the crystal's structure and ground state.", "In a wide-gap oxide of Ti, V, Nb, Ta, Mo or W, the gap in r²SCAN is typically 0 to 15% below the measured edge of absorption, by our tests."], "caution": "Some of these results are doubtful; see the notes after them.", "structure": {"cell": {"a": 4.884, "b": 5.163, "c": 5.021, "beta": 97}, "sites": [["Hf", "2e", 0, 0.2369, 0.25], ["Ti", "2f", 0.5, 0.6971, 0.25], ["O", "4g", 0.2377, 0.0764, 0.5902], ["O", "4g", 0.2544, 0.4355, 0.9944]], "relaxed_in": "r²SCAN", "starting_structure": "a calculated one from the Alexandria database"}, "values": {"host_band_gap_eV": 4.83, "stable_charges": [1, 0], "further_charges_may_be_stable": true, "transition_levels": [{"charges": "+1/0", "above_valence_band_eV": 3.27, "below_conduction_band_eV": 1.56}]}, "ground_state": {"method": "r²SCAN", "program": "our DFT code", "energy_above_hull_meV_per_atom": 17, "magnetic_order": "none"}, "notes_on_the_results": {"notes": ["VASP then ran HSE06 on three of the defect's structures and on the perfect cell, with the atoms held. Those are the states that were stable in r²SCAN or might become so, with any other spin that lay lowest in PBEsol but that neither of the two could hold, and the hybrid hasn't tested any other charge. The valence-band top is the perfect cell's highest level, moved by r²SCAN's step from its k-point to the true top, and the gap of 4.8 eV is HSE06's by our DFT code. These values leave out spin–orbit coupling, which hardly changes the ground state's gap.", "The study in r²SCAN has these doubts. At a charge of −1, but for the move of the conduction-band bottom to HSE06's, electrons are bound hardly more deeply than in the perfect crystal, if at all, and may lie on the host. So that charge isn't counted. Whether a charge more negative than 0 is stable isn't known, since that turns on an energy that this method can't give. The hybrid ran only on its structures, so a level beside a charge of −1 isn't settled here either.", "As the Fermi level rises through the gap, the defect's charge goes from +1 to 0. (+1/0) lies 3.27 eV above the valence-band top and 1.56 eV below the conduction-band bottom. No negative state was found to be stable in the gap (though the crossing (0/−1) lies only 0.08 eV inside the conduction band).", "Counting from the valence-band top, the study from r²SCAN's energies, in the same gap, has (+1/0) at 3.38 eV; (0/−1) at 4.41 eV. Not all of that study's levels are settled.", "At a charge of +1, it has 8 O at 2.03 to 2.34 Å, where Hf had 8 O at 2.11 to 2.35 Å. At a charge of 0, with one unpaired electron and 93% of the atoms' spin on one Nb, it has 8 O at 2.10 to 2.35 Å, where Hf had 8 O at 2.11 to 2.35 Å."]}, "run_times": {"this_property": ["Our DFT code, r²SCAN single point (12 atoms, 90 k-points): 10 s on 4 vCPUs (AMD EPYC).", "Our DFT code, HSE06 single point with band energies (12 atoms, 40 k-points, bands at 5 k-points): 46 s on 16 vCPUs (AMD EPYC).", "Our DFT code, r²SCAN single point with band energies (12 atoms, 160 k-points, bands at 4 k-points): 12 s on 4 vCPUs (AMD EPYC).", "Our DFT code, r²SCAN DFPT Γ-point phonons, permittivity and Born charges with their ground state (12 atoms, 90 k-points, further k-points of its own for the field's response): 23 s on 16 vCPUs (AMD EPYC).", "pydefect, finite-size charge corrections, 12 runs: 2 to 3 s each on 4 vCPUs, summing to 30 s.", "Its runs, timed or not, include those on the perfect crystal, and the semilocal search for the defect's structures."]}}